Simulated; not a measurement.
{"formula": "Li2CdSb", "space_group": "Fm-3m", "property": "optical response and colour of a metal", "method": {"name": "r²SCAN", "program": "dft", "known_error": "In our tests on 21 metals, its reflectance near 633 nm missed the measured one by 4 percentage points in the median, but by 19 to 28 in copper, TiN and AuAl₂, and in an earlier test by 38 in VN."}, "notes": ["The spectrum is that of independent particles, without local fields or spin–orbit coupling. The free electrons' damping isn't calculated, but taken as 0.1 eV. The transitions between bands are smeared by 0.1 eV, and their lifetimes, which would smooth peaks and dips, are left out.", "A reflectance is a flat surface's at normal incidence, and the colour is that of its mirror reflection in daylight. They and ε are means over polarisations. The film is free-standing and has that mean ε, and the sunlight is AM1.5G. The sphere is far smaller than the wavelength, and a value for a range is a mean over photon energy.", "The lowest plasmon is taken as the first energy at which ε₁ rises through zero with an ε₂ under 2, or under 5 if that zero is sharp. The strongest peak of energy loss can lie far higher."], "structure": {"cell": {"a": 6.766}, "sites": [["Li", "8c", 0.25, 0.25, 0.25], ["Cd", "4a", 0, 0, 0], ["Sb", "4b", 0.5, 0.5, 0.5]], "relaxed_in": "r²SCAN", "starting_structure": "a calculated one from the Materials Project"}, "values": {"unscreened_plasma_energy_of_free_electrons_eV": 6.34, "lowest_plasmon_eV": 1.37, "interband_onset_eV": 1.24, "width_of_clear_window_above_plasmon_eV": 0.0, "reflectance_percent": {"450 nm": 62, "550 nm": 58, "633 nm": 45, "650 nm": 45}, "permittivity_at_633_nm": {"ε1": 12, "ε2": 16}, "interband_ε2": {"0.5 eV": 0.0, "0.75 eV": 0.0, "1 eV": 0.01, "1.25 eV": 1.2, "1.5 eV": 5.1, "2 eV": 16, "3 eV": 15, "5 eV": 4.9}, "colour_CIELAB": {"L*": 79, "a*": -8, "b*": -6, "C*": 10}, "sunlight_absorbed_by_an_opaque_piece_percent": 41, "daylight_through_a_10_nm_film_percent": 16, "absorption_of_a_small_sphere_in_water_um2_per_um3": {"400 to 700 nm": 11, "700 to 1350 nm": 11}, "mean_interband_ε2_from_800_to_2500_nm": 1.1}, "ground_state": {"method": "r²SCAN", "program": "dft", "energy_above_hull_meV_per_atom": 112, "magnetic_order": "none"}, "notes_on_the_results": {"notes": ["With the transitions between bands, the lowest plasmon lies at 1.37 eV, where the mean ε₁ rises through zero and ε₂, with the free electrons' part, is 4.7. With such a loss a zero counts only if its width is under a fifth of its energy, and this one's width is 0.24 eV, which depends on the assumed damping.", "Up to 8 eV, the mean ε₂ of the transitions between bands has a local peak of 32 at 2.3 eV. It first reaches 1 at 1.24 eV. It is over 1 at the plasmon, so no clear window, in which it would stay under 1, opens there.", "Between 0.5 and 5 eV, a small sphere of it in water absorbs with its most prominent peak at 1.28 eV, where its cross-section for each volume is 38 μm² per μm³ and ε is −4.0 + 3.5i. By 5 eV that cross-section has risen further, to 98. The sphere's plasmon needs ε₁ near −3.5 and a small ε₂."]}, "run_times": {"this_property": ["r²SCAN single point with independent-particle optics (4 atoms, 9×9×9 k-mesh, 24 empty bands): 25 s on 4 vCPUs (AMD EPYC)."]}}